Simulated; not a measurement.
{"formula": "Hf3Zn", "space_group": "Pm-3m", "property": "electric field gradients and quadrupole couplings", "method": {"name": "r²SCAN", "program": "dft", "known_error": "In our tests on 74 crystals, 83 quadrupole couplings of various elements lay typically 10% from the measured ones, and within 25% four times in five, though small ones can be far off."}, "notes": ["The gradients are for atoms at rest. Vzz is the tensor's principal value of largest size. A coupling is the size of eQVzz/h, for the isotope's tabulated quadrupole moment Q (Stone, IAEA, INDC(NDS)-0833, 2021).", "Spin–orbit coupling is left out, which can move the gradients at and beside Hf. In our tests it moved some heavy elements' by next to nothing, and Bi's in Bi₂Se₃ by over half."], "structure": {"cell": {"a": 4.29}, "sites": [["Hf", "3c", 0, 0.5, 0.5], ["Zn", "1a", 0, 0, 0]], "relaxed_in": "r²SCAN", "starting_structure": "a calculated one from the Alexandria database"}, "values": {"sites": {"Hf": {"Vzz_1e21_V_per_m2": 1.53, "asymmetry": 0.0, "Vzz_axis": "along ⟨100⟩", "isotope": "177Hf", "quadrupole_coupling_size_MHz": 125, "highest_NQR_line_MHz": 26.7}, "Zn": {"Vzz_1e21_V_per_m2": 0.0}}}, "ground_state": {"method": "r²SCAN", "program": "dft", "energy_above_hull_meV_per_atom": 88, "magnetic_order": "none"}, "notes_on_the_results": {"notes": ["Among the atoms of Hf, Vzz lies along 3 different directions."]}, "run_times": {"this_property": ["r²SCAN single point with electric field gradients, 2 runs (4 atoms): 18 s (5,324 k-points) and 54 s (13,500 k-points) on 4 vCPUs (Intel Xeon)."]}}